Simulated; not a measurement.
{"material": "Na on ZnSe(110)", "family": "semiconductors under one contact", "design": {"semiconductor": "ZnSe", "face": "(110)", "contact": "Na"}, "name": "Na on ZnSe(110)", "semiconductor": "ZnSe", "semiconductor_face": "(110)", "contact": "Na", "contact_structure": "bcc", "contact_space_group": "Im-3m", "spin": "none, so any magnetic order is left out", "terminating_element": null, "segregated_element": null, "method": "Periodic cells of alternating semiconductor and contact, each with two interfaces and its own orientation of the contact, which takes the strain. The learned potential PET-MAD chose each cell's endings and arrangement. Our DFT code then relaxed all but the semiconductor's middle in r²SCAN (PAW, 480 eV). A barrier joins r²SCAN's Fermi level to the bulk's HSE06 band edges through the electrostatic potential in that middle, with spin–orbit coupling in the valence edge. It and the interface energy are means of the cell's two interfaces. The interface energy is against the bulk semiconductor and the strained contact, whose strain energy is the learned potential's, at the chemical potentials given, which are in the middle of any range that is left free, and against the pure element for any added atoms. That with no reservoir has each cell at the potentials that favour it least, of those that the two crystals allow. A relaxation has settled once its forces are under 0.12 eV/Å and the next step promises under 0.03 eV, or once they are under 0.35 eV/Å and two steps have gained under 0.03 eV.", "check_against_measurements": {"summary": "The calculated electron barriers were compared with 84 published values, for cleanly laid metals and a few silicides on 16 semiconductors, and their difference between two semiconductors under one contact was 0.42 eV off (root mean square), or 0.38 eV without two partly finished cases. Diamond, SiC, GaN and ZnO were then set aside, as their barriers had been 0.6 to 1.2 eV off in separate checks of changing the contact, and on the other eleven it was 0.30 eV off, against 0.58 eV for predicting none, with barriers that were 0.16 eV too low on average, and nearly 0.4 eV on ZnS, ZnTe and CdTe. The difference between two contacts on one III–V crystal was worse than predicting none, and so was that between two nitrides or other such compounds on Si or Ge. On Ge, counting a later comparison, six of the seven contacts that were calculated under 0.35 eV measure 0.49 to 0.60. The ordered alloys, InAs, GaSb, AlSb, AlP, BP, BAs, BeTe, CdSe, the polar faces of CdS, compound contacts on any of these but Si and Ge, hole barriers, interface energies and the effect of changing the face are unchecked.", "properties": {"electron barrier": {"bar": "missed, with an error in a change of 0.42 eV, against a bar of 0.40 and 1.50 for predicting no change, once two partly finished cases are counted", "least_change_taken_as_resolved": "0.45 eV"}}, "failed": {"a barrier's change between two contacts on one III–V crystal": "an error in a change of 0.22 eV, against a bar of 0.40 and 0.17 for predicting no change", "a barrier's change between two nitrides or other such compounds on Si or Ge": "an error in a change of 0.36 eV, against a bar of 0.40 and 0.26 for predicting no change"}}, "notes": ["every interface is clean and at 0 K; the search lets the outer 3 to 4 Å of each crystal mix, which for a reactive metal can take up most or all of the contact, as that may be only 11 Å thick", "the search is short and can miss the lowest arrangement, and the barriers have no image lowering or band bending", "the k-mesh is shifted to leave out the zone's centre, so states at a band's very edge aren't sampled; a negative barrier means that the Fermi level lies in the band, and its size is rough", "VASP supplied the band edges' small steps from the k-mesh to the true extrema, and the spin–orbit shift"], "caution": "Some of these results are doubtful; see the notes after them.", "electron_barrier_eV": 0.34, "hole_barrier_eV": 1.95, "hse06_band_gap_eV": 2.29, "interface_energy_J_per_m2": -2.41, "interface_energy_with_no_reservoir_J_per_m2": -1.58, "values_are": "means over the cells", "cells_without_a_result": 0, "barrier_standard_error_eV": 0.38, "barrier_standard_error_is": "from these cells' scatter", "chemical_potentials_against_the_elements_eV": {"Zn": -0.85, "Se": -0.85, "Na": 0.0}, "cells": [{"contact_face": "(100)", "contact_strains_percent": [0.7, -5.1], "area_angstrom2": 68.1, "formula": "Na26Se43Zn35", "electron_barrier_eV": 1.09, "hole_barrier_eV": 1.2, "interface_energy_J_per_m2": -2.49, "rough_electron_barriers_at_the_semiconductors_upper_and_lower_faces_from_the_field_in_its_middle_eV": [0.29, 1.88], "k_mesh": [6, 2, 1], "largest_force_eV_per_angstrom": 0.068, "relaxation_settled": true, "thickest_mixed_layer_angstrom": 8.3, "contact_atoms": 26, "contact_atoms_over_3.6_angstrom_from_the_semiconductors": 0, "structure_from_the_learned_potential": {"lattice_angstrom": [[0.0, 5.667, 0.0], [-12.022, 0.0, 0.0], [-0.073, -1.117, 38.835]], "species": ["Zn", "Se", "Se", "Se", "Zn", "Na", "Se", "Na", "Na", "Se", "Na", "Na", "Se", "Na", "Se", "Se", "Zn", "Zn", "Zn", "Zn", "Se", "Se", "Se", "Zn", "Se", "Se", "Se", "Zn", "Zn", "Zn", "Se", "Se", "Se", "Zn", "Zn", "Zn", "Se", "Se", "Se", "Zn", "Zn", "Zn", "Se", "Se", "Se", "Zn", "Zn", "Zn", "Se", "Se", "Se", "Zn", "Zn", "Zn", "Se", "Se", "Se", "Zn", "Zn", "Zn", "Se", "Se", "Se", "Zn", "Zn", "Zn", "Se", "Se", "Se", "Zn", "Zn", "Zn", "Zn", "Zn", "Zn", "Se", "Se", "Se", "Na", "Na", "Zn", "Se", "Na", "Na", "Se", "Na", "Na", "Na", "Na", "Se", "Se", "Se", "Na", "Na", "Na", "Na", "Na", "Na", "Na", "Na", "Na", "Na", "Na", "Na"], "cartesian_positions_angstrom": [[-9.496, -1.02, -18.678], [-11.269, 0.308, -17.515], [-2.577, 2.662, -16.502], [-8.017, 2.048, -15.068], [-2.577, 3.954, -14.496], [-10.391, 0.29, -14.687], [-0.433, 4.102, -13.508], [-6.822, 0.903, -12.736], [-1.923, 1.11, -13.215], [-4.551, 5.081, -13.822], [-9.671, 2.95, -12.589], [-4.14, 3.521, -11.233], [-9.425, 0.092, -11.755], [-0.061, 5.256, -10.76], [-2.083, 1.662, -10.291], [-6.072, 1.535, -10.063], [-3.962, 0.518, -9.471], [-7.998, 0.063, -9.913], [-1.889, 2.786, -8.035], [-6.025, 2.856, -7.94], [-3.987, 4.245, -8.08], [-8.042, 4.256, -8.048], [-0.042, 4.364, -8.12], [-10.145, 3.164, -7.575], [-2.004, 1.417, -6.011], [-10.018, 1.417, -6.011], [-6.011, 1.417, -6.011], [0.0, 0.0, -6.011], [-8.014, 0.0, -6.011], [-4.007, 0.0, -6.011], [0.0, 4.25, -4.007], [-8.014, 4.25, -4.007], [-4.007, 4.25, -4.007], [-10.018, 2.834, -4.007], [-6.011, 2.834, -4.007], [-2.004, 2.834, -4.007], [-10.018, 1.417, -2.004], [-6.011, 1.417, -2.004], [-2.004, 1.417, -2.004], [-8.014, 0.0, -2.004], [-4.007, 0.0, -2.004], [0.0, 0.0, -2.004], [-8.014, 4.25, 0.0], [-4.007, 4.25, 0.0], [0.0, 4.25, 0.0], [-6.011, 2.834, 0.0], [-2.004, 2.834, 0.0], [-10.018, 2.834, 0.0], [-6.011, 1.417, 2.004], [-2.004, 1.417, 2.004], [-10.018, 1.417, 2.004], [-4.007, 0.0, 2.004], [0.0, 0.0, 2.004], [-8.014, 0.0, 2.004], [-4.007, 4.25, 4.007], [0.0, 4.25, 4.007], [-8.014, 4.25, 4.007], [-2.004, 2.834, 4.007], [-10.018, 2.834, 4.007], [-6.011, 2.834, 4.007], [-2.004, 1.417, 6.011], [-10.018, 1.417, 6.011], [-6.011, 1.417, 6.011], [0.0, 0.0, 6.011], [-8.014, 0.0, 6.011], [-4.007, 0.0, 6.011], [-11.996, 4.281, 8.038], [-4.002, 4.204, 8.045], [-8.042, 4.245, 8.025], [-1.902, 2.821, 8.006], [-10.041, 2.791, 8.028], [-6.091, 2.806, 8.007], [-3.95, 0.502, 9.39], [-11.973, 5.565, 10.154], [-8.125, 5.614, 10.026], [-1.968, 1.519, 10.111], [-6.014, 1.437, 10.078], [-10.011, 1.482, 10.097], [-5.404, 4.067, 11.304], [-1.95, 3.95, 11.571], [-11.893, 0.811, 12.505], [-8.028, 4.588, 12.25], [-7.664, 1.784, 12.461], [-10.619, 3.602, 11.916], [-3.722, 4.205, 13.74], [-4.154, 1.386, 14.252], [-6.419, 4.366, 14.603], [-9.384, 5.716, 14.536], [-1.195, 4.988, 14.716], [-7.071, 1.608, 15.317], [-11.004, 4.464, 16.396], [-2.548, 1.05, 17.047], [-3.293, 3.846, 16.683], [-12.012, 1.889, 15.778], [-8.805, 2.87, 17.228], [-5.511, 0.874, 17.423], [-6.228, 3.892, 19.794], [-3.512, 1.474, 19.684], [-12.304, 5.462, 18.606], [-8.624, 0.758, 20.922], [-7.256, 3.656, 23.414], [-5.198, 0.9, 23.38], [-2.175, 4.438, 21.75], [-11.792, 2.014, 22.388]]}, "structure_relaxed_in_r2scan": {"lattice_angstrom": [[0.0, 5.667, 0.0], [-12.022, 0.0, 0.0], [0.01, -0.84, 38.717]], "species": ["Zn", "Se", "Se", "Se", "Zn", "Na", "Se", "Na", "Na", "Se", "Na", "Na", "Se", "Na", "Se", "Se", "Zn", "Zn", "Zn", "Zn", "Se", "Se", "Se", "Zn", "Se", "Se", "Se", "Zn", "Zn", "Zn", "Se", "Se", "Se", "Zn", "Zn", "Zn", "Se", "Se", "Se", "Zn", "Zn", "Zn", "Se", "Se", "Se", "Zn", "Zn", "Zn", "Se", "Se", "Se", "Zn", "Zn", "Zn", "Se", "Se", "Se", "Zn", "Zn", "Zn", "Se", "Se", "Se", "Zn", "Zn", "Zn", "Se", "Se", "Se", "Zn", "Zn", "Zn", "Zn", "Zn", "Zn", "Se", "Se", "Se", "Na", "Na", "Zn", "Se", "Na", "Na", "Se", "Na", "Na", "Na", "Na", "Se", "Se", "Se", "Na", "Na", "Na", "Na", "Na", "Na", "Na", "Na", "Na", "Na", "Na", "Na"], "cartesian_positions_angstrom": [[-9.784, -1.316, -18.733], [-11.296, 0.186, -17.483], [-2.664, 2.616, -16.492], [-7.907, 1.76, -15.234], [-2.66, 3.814, -14.387], [-10.413, 0.325, -14.46], [-0.497, 4.023, -13.531], [-6.831, 1.041, -12.562], [-1.993, 0.915, -12.948], [-4.583, 4.96, -13.671], [-9.781, 2.744, -11.496], [-4.195, 3.53, -11.004], [-9.276, -0.17, -11.912], [0.161, 5.439, -10.481], [-2.088, 1.626, -10.22], [-6.106, 1.589, -9.983], [-4.043, 0.588, -9.373], [-8.764, 0.719, -9.532], [-1.794, 2.851, -8.043], [-6.128, 2.989, -7.966], [-3.952, 4.256, -8.022], [-8.082, 4.39, -8.057], [0.182, 4.16, -8.018], [-9.853, 2.548, -8.257], [-2.004, 1.417, -6.011], [-10.018, 1.417, -6.011], [-6.011, 1.417, -6.011], [0.0, 0.0, -6.011], [-8.014, 0.0, -6.011], [-4.007, 0.0, -6.011], [0.0, 4.25, -4.007], [-8.014, 4.25, -4.007], [-4.007, 4.25, -4.007], [-10.018, 2.834, -4.007], [-6.011, 2.834, -4.007], [-2.004, 2.834, -4.007], [-10.018, 1.417, -2.004], [-6.011, 1.417, -2.004], [-2.004, 1.417, -2.004], [-8.014, 0.0, -2.004], [-4.007, 0.0, -2.004], [0.0, 0.0, -2.004], [-8.014, 4.25, 0.0], [-4.007, 4.25, 0.0], [0.0, 4.25, 0.0], [-6.011, 2.834, 0.0], [-2.004, 2.834, 0.0], [-10.018, 2.834, 0.0], [-6.011, 1.417, 2.004], [-2.004, 1.417, 2.004], [-10.018, 1.417, 2.004], [-4.007, 0.0, 2.004], [0.0, 0.0, 2.004], [-8.014, 0.0, 2.004], [-4.007, 4.25, 4.007], [0.0, 4.25, 4.007], [-8.014, 4.25, 4.007], [-2.004, 2.834, 4.007], [-10.018, 2.834, 4.007], [-6.011, 2.834, 4.007], [-2.004, 1.417, 6.011], [-10.018, 1.417, 6.011], [-6.011, 1.417, 6.011], [0.0, 0.0, 6.011], [-8.014, 0.0, 6.011], [-4.007, 0.0, 6.011], [-11.988, 4.284, 8.033], [-3.995, 4.198, 8.041], [-8.035, 4.241, 8.023], [-1.88, 2.81, 8.013], [-10.048, 2.784, 8.034], [-6.086, 2.802, 8.01], [-3.927, 0.5, 9.392], [-11.927, 5.486, 10.206], [-8.134, 5.61, 10.024], [-1.926, 1.487, 10.072], [-6.002, 1.429, 10.071], [-10.006, 1.484, 10.081], [-5.407, 4.08, 11.296], [-1.918, 3.857, 11.608], [-11.824, 0.738, 12.527], [-8.056, 4.583, 12.235], [-7.662, 1.777, 12.456], [-10.615, 3.501, 12.012], [-3.726, 4.209, 13.698], [-4.148, 1.387, 14.282], [-6.421, 4.373, 14.58], [-9.384, 5.782, 14.54], [-1.261, 5.067, 14.795], [-7.024, 1.593, 15.29], [-10.986, 4.51, 16.386], [-2.577, 1.054, 17.012], [-3.446, 3.844, 16.674], [-12.03, 1.957, 15.778], [-8.76, 2.903, 17.144], [-5.59, 0.842, 17.52], [-6.398, 3.744, 20.04], [-3.469, 1.684, 19.616], [-12.341, 5.539, 18.576], [-8.737, 0.806, 20.867], [-7.459, 3.635, 24.196], [-5.119, 0.897, 23.299], [-2.01, 4.679, 21.971], [-11.8, 2.181, 22.462]]}}, {"contact_face": "(110)", "contact_strains_percent": [-5.1, -5.1], "area_angstrom2": 45.4, "formula": "Na21Se28Zn22", "electron_barrier_eV": -0.12, "hole_barrier_eV": 2.41, "interface_energy_J_per_m2": -2.42, "rough_electron_barriers_at_the_semiconductors_upper_and_lower_faces_from_the_field_in_its_middle_eV": [0.33, -0.58], "depth_of_the_deepest_atom_whose_bonding_differs_from_the_bulks_angstrom": 4.0, "k_mesh": [4, 4, 1], "largest_force_eV_per_angstrom": 0.065, "relaxation_settled": true, "thickest_mixed_layer_angstrom": 4.6, "contact_atoms": 21, "contact_atoms_over_3.6_angstrom_from_the_semiconductors": 4, "structure_from_the_learned_potential": {"lattice_angstrom": [[4.007, 5.667, 0.0], [-4.007, 5.667, 0.0], [-2.781, 3.355, 40.027]], "species": ["Se", "Se", "Na", "Na", "Na", "Se", "Na", "Se", "Se", "Zn", "Zn", "Zn", "Zn", "Se", "Se", "Se", "Se", "Zn", "Zn", "Se", "Se", "Zn", "Zn", "Se", "Se", "Zn", "Zn", "Se", "Se", "Zn", "Zn", "Se", "Se", "Zn", "Zn", "Se", "Se", "Zn", "Zn", "Se", "Se", "Zn", "Zn", "Se", "Se", "Zn", "Zn", "Zn", "Se", "Se", "Na", "Na", "Zn", "Se", "Se", "Na", "Na", "Na", "Se", "Na", "Na", "Na", "Na", "Na", "Na", "Na", "Na", "Na", "Na", "Na", "Na"], "cartesian_positions_angstrom": [[0.004, 7.191, -15.049], [0.171, 2.984, -14.79], [-1.583, 5.052, -14.072], [2.264, 7.081, -13.187], [-1.746, 8.118, -12.711], [0.08, 10.433, -12.416], [-1.676, 4.177, -10.778], [-2.023, 7.131, -10.063], [2.027, 7.197, -10.094], [-0.09, 11.344, -10.154], [0.036, 6.194, -9.385], [-1.947, 8.481, -8.0], [1.966, 8.498, -7.951], [0.001, 9.958, -8.099], [0.018, 4.227, -8.048], [-2.004, 7.084, -6.011], [2.004, 7.084, -6.011], [0.0, 0.0, -6.011], [0.0, 5.667, -6.011], [0.0, 9.918, -4.007], [0.0, 4.25, -4.007], [-2.004, 8.501, -4.007], [-2.004, 2.834, -4.007], [-2.004, 7.084, -2.004], [2.004, 7.084, -2.004], [0.0, 0.0, -2.004], [0.0, 5.667, -2.004], [0.0, 9.918, 0.0], [0.0, 4.25, 0.0], [-2.004, 8.501, 0.0], [-2.004, 2.834, 0.0], [-2.004, 7.084, 2.004], [2.004, 7.084, 2.004], [0.0, 0.0, 2.004], [0.0, 5.667, 2.004], [0.0, 9.918, 4.007], [0.0, 4.25, 4.007], [2.004, 2.834, 4.007], [-2.004, 2.834, 4.007], [-2.004, 7.084, 6.011], [2.004, 7.084, 6.011], [0.0, 0.0, 6.011], [0.0, 5.667, 6.011], [0.001, 4.241, 8.038], [-0.002, 10.03, 8.084], [1.923, 8.523, 7.94], [-1.92, 8.538, 7.927], [0.034, 5.735, 9.964], [1.869, 7.333, 10.142], [-1.808, 7.337, 10.139], [-2.535, 4.503, 10.576], [2.535, 4.5, 10.663], [0.049, 1.777, 11.245], [-0.026, 4.185, 12.042], [3.976, 5.76, 13.046], [-1.294, 6.486, 13.058], [1.94, 8.004, 13.237], [1.974, 3.978, 13.992], [-0.092, 7.884, 15.251], [-1.908, 8.266, 17.403], [0.439, 10.772, 15.842], [-0.073, 5.443, 16.84], [2.179, 7.961, 17.072], [-0.254, 2.753, 20.147], [2.084, 5.22, 19.786], [-2.368, 5.536, 19.704], [0.227, 8.074, 20.83], [0.118, 7.538, 25.035], [-1.111, 4.945, 23.246], [-0.695, 11.425, 23.297], [-2.488, 8.373, 23.176]]}, "structure_relaxed_in_r2scan": {"lattice_angstrom": [[4.007, 5.667, 0.0], [-4.007, 5.667, 0.0], [-2.794, 3.433, 39.847]], "species": ["Se", "Se", "Na", "Na", "Na", "Se", "Na", "Se", "Se", "Zn", "Zn", "Zn", "Zn", "Se", "Se", "Se", "Se", "Zn", "Zn", "Se", "Se", "Zn", "Zn", "Se", "Se", "Zn", "Zn", "Se", "Se", "Zn", "Zn", "Se", "Se", "Zn", "Zn", "Se", "Se", "Zn", "Zn", "Se", "Se", "Zn", "Zn", "Se", "Se", "Zn", "Zn", "Zn", "Se", "Se", "Na", "Na", "Zn", "Se", "Se", "Na", "Na", "Na", "Se", "Na", "Na", "Na", "Na", "Na", "Na", "Na", "Na", "Na", "Na", "Na", "Na"], "cartesian_positions_angstrom": [[-0.021, 7.177, -14.994], [0.157, 3.012, -14.653], [-1.7, 5.055, -14.209], [2.273, 6.999, -13.251], [-1.724, 8.122, -12.741], [0.07, 10.408, -12.386], [-1.529, 4.124, -11.066], [-2.029, 7.123, -10.063], [2.06, 7.199, -10.077], [-0.061, 11.312, -10.176], [0.045, 6.187, -9.433], [-1.946, 8.479, -8.037], [1.981, 8.504, -7.99], [0.006, 9.958, -8.065], [0.027, 4.234, -8.019], [-2.004, 7.084, -6.011], [2.004, 7.084, -6.011], [0.0, 0.0, -6.011], [0.0, 5.667, -6.011], [0.0, 9.918, -4.007], [0.0, 4.25, -4.007], [-2.004, 8.501, -4.007], [-2.004, 2.834, -4.007], [-2.004, 7.084, -2.004], [2.004, 7.084, -2.004], [0.0, 0.0, -2.004], [0.0, 5.667, -2.004], [0.0, 9.918, 0.0], [0.0, 4.25, 0.0], [-2.004, 8.501, 0.0], [-2.004, 2.834, 0.0], [-2.004, 7.084, 2.004], [2.004, 7.084, 2.004], [0.0, 0.0, 2.004], [0.0, 5.667, 2.004], [0.0, 9.918, 4.007], [0.0, 4.25, 4.007], [2.004, 2.834, 4.007], [-2.004, 2.834, 4.007], [-2.004, 7.084, 6.011], [2.004, 7.084, 6.011], [0.0, 0.0, 6.011], [0.0, 5.667, 6.011], [0.004, 4.26, 8.025], [0.004, 10.014, 8.06], [1.935, 8.515, 7.971], [-1.928, 8.53, 7.962], [0.032, 5.74, 9.997], [1.884, 7.32, 10.116], [-1.836, 7.316, 10.11], [-2.545, 4.475, 10.654], [2.545, 4.472, 10.74], [0.042, 1.77, 11.285], [-0.008, 4.19, 12.016], [3.986, 5.72, 13.018], [-1.288, 6.449, 13.193], [2.067, 8.021, 13.467], [1.897, 4.038, 14.166], [-0.081, 7.899, 15.269], [-1.919, 8.281, 17.468], [0.375, 10.789, 16.038], [-0.054, 5.501, 17.029], [2.138, 8.022, 17.225], [-0.246, 2.773, 20.104], [2.148, 5.259, 19.754], [-2.38, 5.564, 19.708], [0.207, 8.075, 20.646], [0.145, 7.598, 24.748], [-1.207, 4.986, 23.106], [-0.685, 11.435, 23.162], [-2.52, 8.442, 23.01]]}}, {"contact_face": "(110)", "contact_strains_percent": [-5.1, -5.1], "area_angstrom2": 68.1, "formula": "Na29Se45Zn37", "electron_barrier_eV": 0.05, "hole_barrier_eV": 2.24, "interface_energy_J_per_m2": -2.32, "rough_electron_barriers_at_the_semiconductors_upper_and_lower_faces_from_the_field_in_its_middle_eV": [-0.24, 0.34], "k_mesh": [4, 4, 1], "largest_force_eV_per_angstrom": 0.115, "relaxation_settled": true, "thickest_mixed_layer_angstrom": 5.7, "contact_atoms": 29, "contact_atoms_over_3.6_angstrom_from_the_semiconductors": 6, "structure_from_the_learned_potential": {"lattice_angstrom": [[4.007, 5.667, 0.0], [-8.015, 5.667, 0.0], [1.807, -4.473, 41.334]], "species": ["Se", "Se", "Se", "Zn", "Se", "Na", "Na", "Na", "Na", "Se", "Se", "Na", "Na", "Se", "Zn", "Se", "Zn", "Zn", "Se", "Zn", "Zn", "Se", "Se", "Zn", "Zn", "Zn", "Zn", "Se", "Se", "Se", "Se", "Se", "Se", "Zn", "Zn", "Zn", "Se", "Se", "Se", "Zn", "Zn", "Zn", "Se", "Se", "Se", "Zn", "Zn", "Zn", "Se", "Se", "Se", "Zn", "Zn", "Zn", "Se", "Se", "Se", "Zn", "Zn", "Zn", "Se", "Se", "Se", "Zn", "Zn", "Zn", "Se", "Se", "Se", "Zn", "Zn", "Zn", "Se", "Se", "Se", "Zn", "Zn", "Zn", "Zn", "Zn", "Zn", "Se", "Se", "Se", "Se", "Na", "Na", "Na", "Na", "Na", "Se", "Se", "Se", "Na", "Na", "Na", "Na", "Na", "Na", "Na", "Na", "Na", "Na", "Na", "Na", "Na", "Na", "Na", "Na", "Na", "Na"], "cartesian_positions_angstrom": [[1.867, 3.637, -17.7], [-5.734, 4.996, -17.084], [1.462, 8.049, -16.83], [-3.406, 4.586, -16.511], [-1.837, 6.205, -15.834], [-6.181, 7.4, -15.673], [-0.421, 3.808, -15.149], [0.582, 7.324, -14.058], [-6.157, 4.727, -14.16], [-0.139, 1.26, -13.676], [-4.44, 8.55, -13.811], [-2.771, 6.396, -13.063], [-1.621, 3.359, -11.664], [0.665, 4.858, -12.378], [1.558, 2.486, -12.318], [-4.342, 4.162, -12.179], [3.296, 4.899, -12.276], [-2.682, 9.348, -11.246], [-2.099, 7.079, -10.175], [-4.121, 5.62, -10.08], [0.141, 5.831, -10.068], [-6.03, 7.168, -10.099], [2.171, 7.059, -9.877], [-3.918, 11.186, -9.987], [-1.999, 8.439, -8.01], [-1.968, 2.848, -7.972], [-6.036, 8.543, -8.012], [-0.014, 4.334, -8.1], [-4.028, 4.232, -8.056], [-3.972, 9.859, -7.937], [-2.004, 7.084, -6.011], [-6.011, 7.084, -6.011], [-2.004, 1.417, -6.011], [-4.007, 5.667, -6.011], [-8.014, 5.667, -6.011], [0.0, 5.667, -6.011], [-4.007, 4.25, -4.007], [-4.007, 9.918, -4.007], [0.0, 4.25, -4.007], [-2.004, 8.501, -4.007], [-6.011, 8.501, -4.007], [-2.004, 2.834, -4.007], [-2.004, 7.084, -2.004], [-6.011, 7.084, -2.004], [-2.004, 1.417, -2.004], [-4.007, 5.667, -2.004], [-8.014, 5.667, -2.004], [0.0, 5.667, -2.004], [-4.007, 4.25, 0.0], [-4.007, 9.918, 0.0], [0.0, 4.25, 0.0], [-2.004, 8.501, 0.0], [-6.011, 8.501, 0.0], [-2.004, 2.834, 0.0], [-2.004, 7.084, 2.004], [-6.011, 7.084, 2.004], [-2.004, 1.417, 2.004], [-4.007, 5.667, 2.004], [-8.014, 5.667, 2.004], [0.0, 5.667, 2.004], [-4.007, 4.25, 4.007], [-4.007, 9.918, 4.007], [0.0, 4.25, 4.007], [-2.004, 8.501, 4.007], [-6.011, 8.501, 4.007], [-2.004, 2.834, 4.007], [-2.004, 7.084, 6.011], [-6.011, 7.084, 6.011], [-2.004, 1.417, 6.011], [-4.007, 5.667, 6.011], [-8.014, 5.667, 6.011], [0.0, 5.667, 6.011], [-4.013, 4.225, 8.037], [-4.004, 9.844, 8.003], [0.005, 4.291, 8.092], [-1.954, 2.856, 7.944], [-1.989, 8.436, 8.023], [-6.064, 8.49, 8.008], [-4.022, 6.047, 9.545], [0.027, 0.339, 9.472], [0.014, 5.613, 10.145], [1.996, 7.139, 9.943], [-2.019, 7.156, 10.158], [-6.013, 7.173, 10.21], [0.252, 5.106, 12.523], [-2.467, 6.206, 13.029], [-5.639, 8.695, 13.069], [-0.407, 2.438, 11.972], [0.102, 8.206, 11.792], [-2.157, 10.367, 13.677], [-3.558, 8.189, 14.93], [4.337, 6.938, 14.419], [-3.527, 3.776, 14.244], [-3.95, 10.613, 16.484], [-6.007, 7.844, 16.473], [-0.759, 3.87, 14.956], [-1.084, 8.253, 16.348], [1.528, 6.721, 14.512], [-3.389, 5.725, 16.384], [3.845, 6.711, 20.243], [3.305, 2.991, 19.66], [-2.008, 3.274, 18.673], [-5.18, 4.868, 19.633], [0.83, 5.311, 18.269], [-1.75, 6.787, 19.854], [-1.592, 3.941, 24.775], [0.931, 4.442, 22.107], [-3.18, 6.759, 25.327], [-6.145, 7.038, 23.403], [0.76, 8.227, 22.169], [-2.689, 9.316, 22.63]]}, "structure_relaxed_in_r2scan": {"lattice_angstrom": [[4.007, 5.667, 0.0], [-8.015, 5.667, 0.0], [1.861, -4.693, 41.469]], "species": ["Se", "Se", "Se", "Zn", "Se", "Na", "Na", "Na", "Na", "Se", "Se", "Na", "Na", "Se", "Zn", "Se", "Zn", "Zn", "Se", "Zn", "Zn", "Se", "Se", "Zn", "Zn", "Zn", "Zn", "Se", "Se", "Se", "Se", "Se", "Se", "Zn", "Zn", "Zn", "Se", "Se", "Se", "Zn", "Zn", "Zn", "Se", "Se", "Se", "Zn", "Zn", "Zn", "Se", "Se", "Se", "Zn", "Zn", "Zn", "Se", "Se", "Se", "Zn", "Zn", "Zn", "Se", "Se", "Se", "Zn", "Zn", "Zn", "Se", "Se", "Se", "Zn", "Zn", "Zn", "Se", "Se", "Se", "Zn", "Zn", "Zn", "Zn", "Zn", "Zn", "Se", "Se", "Se", "Se", "Na", "Na", "Na", "Na", "Na", "Se", "Se", "Se", "Na", "Na", "Na", "Na", "Na", "Na", "Na", "Na", "Na", "Na", "Na", "Na", "Na", "Na", "Na", "Na", "Na", "Na"], "cartesian_positions_angstrom": [[1.815, 3.727, -17.549], [-5.666, 5.11, -17.07], [1.519, 8.142, -16.858], [-3.372, 4.657, -16.524], [-1.826, 6.276, -15.755], [-5.885, 7.496, -15.582], [-0.341, 3.828, -15.399], [0.566, 7.197, -14.276], [-6.154, 4.672, -14.246], [-0.077, 1.27, -13.699], [-4.281, 8.52, -13.532], [-2.687, 6.282, -13.038], [-1.634, 3.186, -11.859], [0.656, 4.84, -12.326], [1.593, 2.461, -12.281], [-4.399, 4.152, -12.125], [3.232, 5.002, -12.281], [-2.786, 9.283, -11.356], [-2.121, 7.092, -10.143], [-4.135, 5.602, -10.104], [0.114, 5.842, -10.081], [-6.056, 7.146, -10.056], [2.158, 7.061, -9.854], [-3.934, 11.165, -9.994], [-2.004, 8.438, -8.033], [-1.981, 2.868, -7.976], [-6.056, 8.541, -8.026], [-0.02, 4.336, -8.078], [-4.035, 4.239, -8.044], [-3.989, 9.859, -7.928], [-2.004, 7.084, -6.011], [-6.011, 7.084, -6.011], [-2.004, 1.417, -6.011], [-4.007, 5.667, -6.011], [-8.014, 5.667, -6.011], [0.0, 5.667, -6.011], [-4.007, 4.25, -4.007], [-4.007, 9.918, -4.007], [0.0, 4.25, -4.007], [-2.004, 8.501, -4.007], [-6.011, 8.501, -4.007], [-2.004, 2.834, -4.007], [-2.004, 7.084, -2.004], [-6.011, 7.084, -2.004], [-2.004, 1.417, -2.004], [-4.007, 5.667, -2.004], [-8.014, 5.667, -2.004], [0.0, 5.667, -2.004], [-4.007, 4.25, 0.0], [-4.007, 9.918, 0.0], [0.0, 4.25, 0.0], [-2.004, 8.501, 0.0], [-6.011, 8.501, 0.0], [-2.004, 2.834, 0.0], [-2.004, 7.084, 2.004], [-6.011, 7.084, 2.004], [-2.004, 1.417, 2.004], [-4.007, 5.667, 2.004], [-8.014, 5.667, 2.004], [0.0, 5.667, 2.004], [-4.007, 4.25, 4.007], [-4.007, 9.918, 4.007], [0.0, 4.25, 4.007], [-2.004, 8.501, 4.007], [-6.011, 8.501, 4.007], [-2.004, 2.834, 4.007], [-2.004, 7.084, 6.011], [-6.011, 7.084, 6.011], [-2.004, 1.417, 6.011], [-4.007, 5.667, 6.011], [-8.014, 5.667, 6.011], [0.0, 5.667, 6.011], [-4.026, 4.251, 8.015], [-4.005, 9.849, 7.985], [-0.002, 4.293, 8.07], [-1.985, 2.876, 7.973], [-1.978, 8.428, 8.068], [-6.069, 8.478, 8.067], [-4.041, 5.88, 9.801], [0.009, 0.355, 9.478], [-0.006, 5.612, 10.165], [1.975, 7.148, 9.938], [-2.019, 7.145, 10.139], [-6.046, 7.18, 10.195], [0.258, 5.118, 12.521], [-2.495, 6.137, 13.102], [-5.648, 8.705, 13.134], [-0.544, 2.472, 12.08], [0.05, 8.156, 11.9], [-2.079, 10.363, 13.748], [-3.529, 8.177, 14.93], [4.355, 6.907, 14.41], [-3.447, 3.721, 14.322], [-3.973, 10.619, 16.517], [-6.0, 7.794, 16.515], [-0.699, 3.822, 15.131], [-1.093, 8.252, 16.419], [1.539, 6.65, 14.659], [-3.389, 5.732, 16.444], [3.944, 6.766, 20.165], [3.291, 2.977, 19.608], [-2.156, 3.186, 18.695], [-5.262, 4.857, 19.49], [0.817, 5.29, 18.374], [-1.91, 6.661, 19.892], [-1.388, 3.714, 24.451], [1.165, 4.636, 21.989], [-2.876, 6.82, 25.033], [-6.102, 7.013, 23.427], [0.489, 8.21, 22.096], [-2.77, 9.523, 22.502]]}}], "notes_on_the_results": {"notes": ["in cells 1, 2 and 3 the two interfaces together are rich in the semiconductor's anions, as the search could choose among a face's endings and add atoms; a real contact with fewer to draw on could have another barrier", "in cell 1 none of the contact's atoms is clear of the semiconductor's, so the Fermi level is the reacted layer's, which needn't be a metal", "at electron barriers under 0.22 eV the Fermi level is inside r²SCAN's own conduction band, whose electrons may hold the barrier up", "in all of its cells the two crystals have mixed, so the interface isn't abrupt: the barrier there is that of the mixed layer found, and not of the contact's own crystal and face, and the interface energy includes the heat of that reaction, as far as this thin cell and short search let it go", "the search could add or remove atoms at the chemical potentials given, as if from a reservoir, and the interface energy includes what that gained; had the two crystals been their only source, with pure elements left over, the same cells would give −1.58 J/m², or less if those elements reacted in turn", "in cells 1 and 3 the thin contact has sheared, changed its structure or lost its order, as most atoms in its middle have left its crystal's sites, and the interface energy includes what that gained", "the calculated gap is 0.2 to 0.4 eV narrower than the measured one"]}, "run_times": ["structure search with the learned potential PET-MAD, 4 runs (71 to 132 atoms): 246 to 543 s each on 16 vCPUs (AMD EPYC, Intel Xeon).", "r²SCAN relaxation in our DFT code, 3 runs (71 to 111 atoms): 67 to 791 s each on 16 vCPUs (AMD EPYC, Intel Xeon).", "r²SCAN single point in our DFT code (104 atoms): 457 s on 16 vCPUs (AMD EPYC).", "r²SCAN single point in our DFT code, 2 runs (71 to 111 atoms): 57 to 167 s each on 16 vCPUs (AMD EPYC)."]}